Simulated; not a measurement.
{"formula": "La2Cu3", "space_group": "Cmce", "property": "optical response and colour of a metal", "method": {"name": "r²SCAN", "program": "dft", "known_error": "In our tests on 21 metals, its reflectance near 633 nm missed the measured one by 4 percentage points in the median, but by 19 to 28 in copper, TiN and AuAl₂, and in an earlier test by 38 in VN."}, "notes": ["The spectrum is that of independent particles, without local fields or spin–orbit coupling. The free electrons' damping isn't calculated, but taken as 0.1 eV. The transitions between bands are smeared by 0.1 eV, and their lifetimes, which would smooth peaks and dips, are left out.", "A reflectance is a flat surface's at normal incidence, and the colour is that of its mirror reflection in daylight. They and ε are means over polarisations. The film is free-standing and has that mean ε, and the sunlight is AM1.5G. The sphere is far smaller than the wavelength, and a value for a range is a mean over photon energy.", "r²SCAN puts the filled d bands of Cu too high, so any transitions from them begin too low, in a true metal by some tenths of an eV. r²SCAN misplaces the f levels of La, so the transitions from or to them are unreliable.", "The lowest plasmon is taken as the first energy at which ε₁ rises through zero with an ε₂ under 2, or under 5 if that zero is sharp. The strongest peak of energy loss can lie far higher. Over 8 eV ε₁ often grazes zero, so the plasmon can be many eV wide, and another zero could have counted. Its energy hasn't been tested against measurement."], "values": {"unscreened_plasma_energy_of_free_electrons_eV": 3.19, "least_unscreened_plasma_energy_over_polarisations_eV": 2.79, "polarisation_of_plasmon_and_onset": "along a", "lowest_plasmon_eV": 11.04, "interband_onset_eV": null, "reflectance_percent": {"450 nm": 51, "550 nm": 63, "633 nm": 66, "650 nm": 67}, "permittivity_at_633_nm": {"ε1": -12, "ε2": 18}, "interband_ε2": {"0.5 eV": 90, "0.75 eV": 66, "1 eV": 53, "1.25 eV": 37, "1.5 eV": 31, "2 eV": 17, "3 eV": 9.5, "5 eV": 6.7}, "plasmonic_quality_−ε1/ε2_at_633_nm": 0.65, "colour_CIELAB": {"L*": 83, "a*": -1, "b*": 10, "C*": 10}, "sunlight_absorbed_by_an_opaque_piece_percent": 35, "daylight_through_a_10_nm_film_percent": 28, "width_of_hyperbolic_range_eV": 0.0, "absorption_of_a_small_sphere_in_water_um2_per_um3": {"400 to 700 nm": 21, "700 to 1350 nm": 3.9}, "mean_interband_ε2_from_800_to_2500_nm": 52}, "structure": {"cell": {"a": 5.056, "b": 10.025, "c": 8.253}, "sites": [["La", "8f", 0, 0.16, 0.3979], ["Cu", "4a", 0, 0, 0], ["Cu", "8e", 0.25, 0.4086, 0.25]], "relaxed_in": "r²SCAN", "starting_structure": "a calculated one from the Alexandria database"}, "ground_state": {"method": "r²SCAN", "program": "dft", "energy_above_hull_meV_per_atom": 52, "magnetic_order": "none"}, "notes_on_the_results": {"notes": ["The free electrons' plasma energy is 3.19 eV (3.8 along a, 2.8 along b and 2.8 along c). The plasmon is given for light polarised along a, where the crystal conducts best. With the transitions between bands, the lowest plasmon lies at 11.04 eV, where that polarisation's ε₁ rises through zero and ε₂, with the free electrons' part, is 0.78.", "Up to 8 eV, the mean ε₂ of the transitions between bands has a local peak of 3.4 at 7.3 eV. For light polarised along a, the ε₂ of the transitions between bands is already over 1 at 0.3 eV, the lowest energy that is looked at, so no onset is given. A clear window, in which it stays under 1 just above the plasmon, is looked for only where the plasmon lies under 5 eV.", "At 633 nm, depending on the polarisation, it reflects 72% along a, 65% along b and 62% along c, a contrast of 10 points.", "The absorption of a small sphere of it in water has no strong, clear peak between 0.5 and 5 eV, but rises to 81 μm² per μm³ by 5 eV. The sphere's plasmon needs ε₁ near −3.5 and a small ε₂.", "From 0.59 eV to 0.72 eV, ε₁ is negative for one polarisation and positive for another, and that is the widest of several such stretches. But to count as hyperbolic it has to be larger in size than ε₂ in both, and no such range is 0.05 eV wide. Within that stretch it comes nearest at 0.64 eV, where ε is −35 + 101i along a, −6.3 + 63i along b and 1.4 + 69i along c.", "The remaining notes are on the crystal's structure and ground state.", "Another structure of this formula, one from Alexandria in space group Cmcm, lies 44 meV per atom below the crystal."]}, "run_times": {"this_property": ["r²SCAN single point with independent-particle optics (10 atoms, 400 k-points, 200-point k-mesh for the optics, 190 bands, k·p interpolation between the k-points): 3.4 min on 4 vCPUs (Intel Xeon)."]}}